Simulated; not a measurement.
{"formula": "SrSnO3", "space_group": "Imma", "property": "lattice thermal conductivity", "of": {"temperature_K": 300}, "method": {"name": "harmonic phonons by finite displacements in r²SCAN", "program": "Our DFT code for the forces and phonopy 4.13 for the interpolation, with our own scripts for the force constants and sums", "known_error": "In our tests of r²SCAN, 11 of 136 crystals with a measured structure had an imaginary mode, and in 7 crystals whose lowest mode was at 20i to 73i cm⁻¹, VASP's lay within 9 cm⁻¹ of it."}, "notes": ["Wavevectors q are in the reciprocal axes of the conventional cell.", "The values leave out spin–orbit coupling.", "The remaining notes are on the crystal's structure and ground state.", "The gap in r²SCAN is typically 20 to 30% too narrow, by our tests."], "caution": "Some of these results are doubtful; see the notes after them.", "values": {"conductivity_W_per_m_K": null}, "structure": {"cell": {"a": 5.717, "b": 8.05, "c": 5.763}, "sites": [["Sr", "4e", 0, 0.25, 0.4927], ["Sn", "4a", 0, 0, 0], ["O", "4e", 0, 0.25, 0.9267], ["O", "8g", 0.25, 0.0402, 0.25]], "relaxed_in": "r²SCAN", "starting_structure": "a calculated one from the Materials Project"}, "ground_state": {"method": "r²SCAN", "program": "our DFT code", "energy_above_hull_meV_per_atom": 0, "magnetic_order": "none"}, "notes_on_the_results": {"notes": ["No conductivity was calculated, since the Boltzmann equation needs every phonon to be real.", "There are imaginary modes at 1 of the 5 wavevectors that were calculated. The lowest calculated mode is 69i cm⁻¹ at the zone-boundary point q = (0, 0, 1). It has 59% of its kinetic energy on O and 41% on Sr. O moves furthest. So the crystal would distort at 0 K, unless zero-point motion prevents it. Heat can make such a structure stable, which harmonic phonons can't show."]}, "run_times": {"this_property": ["Our DFT code, r²SCAN single point, 13 runs (10 atoms, 128 k-points): 7 to 34 s each on 4 vCPUs, summing to 5.9 min.", "Our DFT code, r²SCAN single point, 33 runs (20 atoms, 64 k-points): 10 to 22 s each on 16 vCPUs, summing to 8.7 min.", "Our DFT code, r²SCAN DFPT permittivity and Born charges with their ground state (10 atoms, 5×5×5 k-mesh, 6×6×6 k-mesh for the field's response in a reduced basis): 58 s on 16 vCPUs (AMD EPYC).", "phonopy, phonon spectrum and thermal properties from given force constants (10 atoms): 5 s on 4 vCPUs (Intel Xeon).", "phonopy, phonon density of states from given force constants (10 atoms): 3 s on 4 vCPUs (Intel Xeon).", "Together these used 3.0 vCPU-hours."]}}